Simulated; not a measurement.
{"formula": "In3GaN4", "space_group": "Cm", "property": "point defect", "of": {"defect": "interstitial In"}, "method": {"name": "HSE06 supercell at one k-point, with the atoms relaxed from where r²SCAN left them after a search in PBEsol, and corrected for its size, with r²SCAN's changes of energy in a larger supercell of 144 atoms", "program": "VASP 6.6.1, with our DFT code for the band gap and the permittivities, and pydefect 0.10.1 for the correction", "known_error": "This sort of defect wasn't checked systematically, but donors' levels deeper than 0.1 eV were 0.3 eV from measured ones on average, and anion vacancies' 0.5 eV; those tests had no larger supercell and no relaxation in the hybrid."}, "notes": ["Charges from +3 to +1 were calculated, in a supercell of 72 atoms whose images lie 10.3 Å apart. There, at one mean-value k-point, away from Γ, VASP relaxed 34 defect structures with PBEsol, and then, with r²SCAN, the best at each charge that the defect held. A relaxation stops, often at its first step in the second functional, once it is predicted to gain under 4 meV more in the first or 8 meV in the second, and that gain is counted. One that runs out of steps may have up to 50 meV left. The size correction (after Kumagai and Oba) uses a static permittivity of 11.9 to 13.2 by axis, from our DFT code's perturbation theory with r²SCAN. That functional gives this crystal a direct gap of only 0.33 eV, so the permittivity is a rough one, from a coarse k-mesh that avoids the points of high symmetry.", "Only its likeliest places were calculated, so a lower one may have been missed. Only the nearest neighbours are listed, so longer bonds may be left out.", "A shallow level's depth isn't the hybrid's own, since the model takes its mass and permittivity from the study in r²SCAN."], "caution": "Some of these results are doubtful; see the notes after them.", "values": {"host_band_gap_eV": 1.02, "stable_charges": [3, 2, 1, 0], "further_charges_may_be_stable": true, "transition_levels": [{"charges": "+3/+2", "above_valence_band_eV": 0.96, "below_conduction_band_eV": 0.06, "kind": "shallow donor"}, {"charges": "+2/+1", "above_valence_band_eV": 0.99, "below_conduction_band_eV": 0.03, "kind": "shallow donor"}, {"charges": "+1/0", "above_valence_band_eV": 1.02, "below_conduction_band_eV": 0.0, "kind": "shallow donor"}]}, "structure": {"cell": {"a": 12.681, "b": 3.449, "c": 5.992, "beta": 117.93}, "sites": [["In", "2a", 0, 0, 0], ["In", "2a", 0.2441, 0, 0.9068], ["In", "2a", 0.4888, 0, 0.4893], ["Ga", "2a", 0.7457, 0, 0.4176], ["N", "2a", 0.1947, 0, 0.2137], ["N", "2a", 0.4337, 0, 0.0975], ["N", "2a", 0.6827, 0, 0.6624], ["N", "2a", 0.9213, 0, 0.5933]], "relaxed_in": "r²SCAN", "starting_structure": "an ordered model of a disordered alloy, made by putting other elements into a structure from the Materials Project or the Crystallography Open Database and relaxing it with the learned potential PET-OMat"}, "ground_state": {"method": "r²SCAN", "program": "our DFT code", "energy_above_hull_meV_per_atom": 47, "magnetic_order": "none"}, "notes_on_the_results": {"notes": ["VASP then relaxed the perfect cell and three of the defect's structures in HSE06, on the same lattice. The perfect cell's atoms moved by up to 0.01 Å, which gained 0.01 eV, and the defect's structures were given the same moves beforehand. The valence-band top is the perfect cell's highest level, moved by r²SCAN's step from its k-point to the true top. The gap of 1.02 eV is HSE06's by our DFT code on r²SCAN's structure, plus the 0.01 eV by which relaxing widened it at the cell's k-point.", "With r²SCAN, VASP also relaxed the states that are stable or nearly so in a larger supercell, of 144 atoms whose images lie 13.2 Å apart, and corrected them likewise. That changed their energies by −0.08 eV at +3. HSE06 wasn't run in that cell, and its energies at those charges are given the same changes.", "As the Fermi level rises through the gap, the defect's charge goes from +3 to +2, then +1, then 0. (+3/+2) is shallow: no deeper state of its electron was found, and a hydrogen-like model with a calculated band mass of 0.082 free-electron masses binds it by roughly 0.064 eV. (+2/+1) is shallow: no deeper state of its electron was found, and a hydrogen-like model with a calculated band mass of 0.082 free-electron masses binds it by roughly 0.028 eV. (+1/0) is shallow: no supercell had that charge, and a hydrogen-like model with a calculated band mass of 0.082 free-electron masses binds it by under 0.01 eV. No negative state was found to be stable in the gap.", "Counting from the valence-band top, the study from r²SCAN's energies, in HSE06's gap of 1.01 eV on r²SCAN's structure, has (+3/+2) shallow, about 0.064 eV from the conduction-band bottom by a hydrogen-like model; (+2/+1) shallow, about 0.028 eV from the conduction-band bottom by a hydrogen-like model; (+1/0) shallow, under 0.01 eV from the conduction-band bottom by a hydrogen-like model.", "At a charge of +3, it has 6 N at 2.19 to 2.41 Å, 2 Ga at 2.51 Å and 1 In at 2.59 Å.", "In HSE06 some of the charge is in a band at a charge of +2, so that state is left out.", "The defect's own relaxation in HSE06 gained 0.02 eV at +3 and 0.02 eV at +1.", "No run was made at a charge of 0, so a deeper state there isn't ruled out. No run was made at a negative charge, since the search stops where PBEsol shows no level of the defect's own for more electrons, so such a state isn't ruled out.", "These further numbers aren't settled. A state at a charge of +2 isn't counted, since some of the charge is in a band. If it is counted, then by HSE06's own states, at +3, +2 and +1, (+3/+2) lies 0.38 eV inside the conduction band. The energy of so spread an electron depends on the cell. At its one k-point, the perfect crystal's lowest empty level lies 1.24 eV above the conduction-band bottom, and the electron gains up to 0.13 eV by exchange with itself.", "The remaining notes are on the crystal's structure and ground state.", "Another structure of this formula, one from the Materials Project in space group P6_3mc, lies 26 meV per atom below the crystal.", "In r²SCAN, a gap as narrow as this crystal's is often half the real one, or less."]}, "run_times": {"this_property": ["Our DFT code, r²SCAN single point (8 atoms, 80 k-points): 6 s on 4 vCPUs (Intel Xeon 6975P-C).", "Our DFT code, HSE06 single point with band energies (8 atoms, 135 k-points, bands at 1 k-point): 65 s on 16 vCPUs (AMD EPYC).", "Our DFT code, r²SCAN single point with band energies (8 atoms, 225 k-points, bands at 4 k-points): 16 s on 4 vCPUs (Intel Xeon).", "Our DFT code, r²SCAN DFPT permittivity and Born charges with their ground state (8 atoms, 80 k-points): 64 s on 16 vCPUs (AMD EPYC).", "Our DFT code, r²SCAN DFPT Γ-point phonons with their ground state (8 atoms, 80 k-points): 5.4 min on 16 vCPUs (AMD EPYC).", "pydefect, finite-size charge corrections, 40 runs: 2 to 3 s each on 4 vCPUs, summing to 87 s.", "Its runs, timed or not, include those on the perfect crystal, and the semilocal search for the defect's structures."]}}